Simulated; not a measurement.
{"series": "Exchange of hydroxide, oxide or water for C₆H₆O₂, to give W(VI) with 2 × catecholate, at a net charge of q", "what_changes": "the net charge q, by protons", "about": "These values are gathered from the members' own records, and the series may have further members that aren't given here. A pair of members is compared in the methods that have both. The methods disagree on it if two put it in opposite orders, each by more than any stated margin, and it's otherwise too close to tell if one is within that margin. Signs are counted likewise. A percentage is null where the mean size is within the margin. Agreement between methods doesn't show that they're right.", "quantities": [{"quantity": "log₁₀ K of exchange, with 12 outer waters", "methods_and_checks": ["Single points in def2-TZVPD and SMD water, with any CCSD(T) in a local approximation (DLPNO) and near its basis limit, on B3LYP-D4's structures and vibrations of the lowest forms that a learned potential proposed, at 25 °C. Any CCSD(T) has ωB97M-V's outer waters. All methods share their arrangements, which scatter by about 6 kJ/mol a solute, so small differences between members may be chance. We found too few measured constants of this sort to check it. As a rough guide, this is the check of our binding constants. Against 553 binding constants that were measured, or follow from measured constants, ωB97M-V's values with 12 outer waters were 2.5 powers of ten off on average (50% of their mean size), with a mean error of +1.8."], "members": [{"member": "q = 0", "note": "[WO(C₆H₄O₂)(OH)₂(H₂O)] + C₆H₆O₂ ⇌ [WO(C₆H₄O₂)(C₆H₅O₂)(OH)] + 2 H₂O.", "ωB97M-V": -0.1, "PBE0-D3(BJ)": 1.5, "r²SCAN-D4": 0.6}, {"member": "q = −1", "note": "[WO₂(C₆H₄O₂)(OH)(H₂O)]⁻ + C₆H₆O₂ ⇌ [WO(C₆H₄O₂)₂(OH)]⁻ + 2 H₂O.", "ωB97M-V": -2.1, "PBE0-D3(BJ)": 0.3, "r²SCAN-D4": -0.1}, {"member": "q = −2", "note": "[WO₃(C₆H₄O₂)(H₂O)]²⁻ + C₆H₆O₂ ⇌ [WO₂(C₆H₄O₂)₂]²⁻ + 2 H₂O.", "ωB97M-V": 4.5, "PBE0-D3(BJ)": 4.7, "r²SCAN-D4": 4.6}], "agreement": {"margin": 0.5, "all methods": {"on_each_member's_sign": {"agree": 1, "disagree": 0, "too_close_to_tell": 2}, "on_each_pair's_order": {"agree": 3, "disagree": 0}}, "PBE0-D3(BJ) against ωB97M-V": {"on_each_member's_sign": {"agree": 1, "disagree": 0, "too_close_to_tell": 2}, "on_each_pair's_order": {"agree": 3, "disagree": 0}, "mean_difference": 1.4, "mean_absolute_difference_as_percent_of_the_mean_size": 62.7, "mean_absolute_difference_in_changes_between_members_as_percent_of_their_mean_size": 33.3}, "r²SCAN-D4 against ωB97M-V": {"on_each_member's_sign": {"agree": 1, "disagree": 0, "too_close_to_tell": 2}, "on_each_pair's_order": {"agree": 3, "disagree": 0}, "mean_difference": 0.933, "mean_absolute_difference_as_percent_of_the_mean_size": 41.8, "mean_absolute_difference_in_changes_between_members_as_percent_of_their_mean_size": 28.8}}}, {"quantity": "log₁₀ K of exchange, with no outer waters", "methods_and_checks": ["Single points in def2-TZVPD and SMD water, with any CCSD(T) in a local approximation (DLPNO) and near its basis limit, on B3LYP-D4's structures and vibrations of the lowest forms that a learned potential proposed, at 25 °C. Each species' form was chosen by ωB97M-V, allowing for outer waters, and so needn't be its lowest without them, or in another method. We found too few measured constants of this sort to check it. As a rough guide, this is the check of our binding constants. Against 553 binding constants that were measured, or follow from measured constants, ωB97M-V's values with no outer waters were 9.3 powers of ten off on average (185% of their mean size), with a mean error of +9.3."], "members": [{"member": "q = 0", "note": "[WO(C₆H₄O₂)(OH)₂(H₂O)] + C₆H₆O₂ ⇌ [WO(C₆H₄O₂)(C₆H₅O₂)(OH)] + 2 H₂O.", "ωB97M-V": 0.3, "PBE0-D3(BJ)": 0.8, "r²SCAN-D4": 0.3, "LC-ωPBE-D3(BJ)": 0.8}, {"member": "q = −1", "note": "[WO₂(C₆H₄O₂)(OH)(H₂O)]⁻ + C₆H₆O₂ ⇌ [WO(C₆H₄O₂)₂(OH)]⁻ + 2 H₂O.", "ωB97M-V": 1.2, "PBE0-D3(BJ)": 2.3, "r²SCAN-D4": 3.4, "LC-ωPBE-D3(BJ)": 1.1}, {"member": "q = −2", "note": "[WO₃(C₆H₄O₂)(H₂O)]²⁻ + C₆H₆O₂ ⇌ [WO₂(C₆H₄O₂)₂]²⁻ + 2 H₂O.", "ωB97M-V": 7.8, "PBE0-D3(BJ)": 7.8, "r²SCAN-D4": 8.3, "LC-ωPBE-D3(BJ)": 8.0}], "agreement": {"margin": 0.5, "all methods": {"on_each_member's_sign": {"agree": 2, "disagree": 0, "too_close_to_tell": 1}, "on_each_pair's_order": {"agree": 2, "disagree": 0, "too_close_to_tell": 1}}, "PBE0-D3(BJ) against ωB97M-V": {"on_each_member's_sign": {"agree": 2, "disagree": 0, "too_close_to_tell": 1}, "on_each_pair's_order": {"agree": 3, "disagree": 0}, "mean_difference": 0.533, "mean_absolute_difference_as_percent_of_the_mean_size": 17.2, "mean_absolute_difference_in_changes_between_members_as_percent_of_their_mean_size": 14.7}, "r²SCAN-D4 against ωB97M-V": {"on_each_member's_sign": {"agree": 2, "disagree": 0, "too_close_to_tell": 1}, "on_each_pair's_order": {"agree": 3, "disagree": 0}, "mean_difference": 0.9, "mean_absolute_difference_as_percent_of_the_mean_size": 29.0, "mean_absolute_difference_in_changes_between_members_as_percent_of_their_mean_size": 29.3}, "LC-ωPBE-D3(BJ) against ωB97M-V": {"on_each_member's_sign": {"agree": 2, "disagree": 0, "too_close_to_tell": 1}, "on_each_pair's_order": {"agree": 2, "disagree": 0, "too_close_to_tell": 1}, "mean_difference": 0.2, "mean_absolute_difference_as_percent_of_the_mean_size": 8.6, "mean_absolute_difference_in_changes_between_members_as_percent_of_their_mean_size": 8.0}}}, {"quantity": "the product's shortest bond from the centre to that ligand, in Å", "methods_and_checks": ["B3LYP-D4 in C-PCM water, with no outer waters. Each species' form was chosen by ωB97M-V, allowing for outer waters, and so needn't be its lowest without them, or in another method."], "members": [{"member": "q = 0", "note": "In [WO(C₆H₄O₂)(C₆H₅O₂)(OH)].", "B3LYP-D4": 1.923}, {"member": "q = −1", "note": "In [WO(C₆H₄O₂)₂(OH)]⁻.", "B3LYP-D4": 1.97}, {"member": "q = −2", "note": "In [WO₂(C₆H₄O₂)₂]²⁻.", "B3LYP-D4": 2.002}]}]}